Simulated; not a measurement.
{"formula": "Sr2Ni4AlGe3", "space_group": "P-4m2", "property": "Bader charges", "method": {"name": "r²SCAN, with Bader's analysis of the density", "program": "our DFT code", "known_error": "In our tests on over 100 crystals, our DFT code's and VASP's mean charges of an element differed by 0.01 e in the median, and by about 0.3 e at most, in perchlorates, where our DFT code's match a calculation with all the electrons."}, "notes": ["Sites are numbered by element in the order of the structure's list, and are given only where an element's atoms differ by 0.05 e or more.", "A Bader charge is not an oxidation state: in a salt it's usually smaller, and in an alloy it also counts how the atoms share the space.", "Our own script averages the atoms' charges, and gives any maximum of the density on a bond between two like atoms of a non-metal or metalloid to those atoms.", "Electrons between the atoms, as in an electride, count as an atom's unless the density has a maximum there."], "values": {"mean_charges_e": {"Sr": 1.35, "Ni": -0.69, "Al": 1.37, "Ge": -0.43}, "charges_of_unlike_sites_e": {"Ni1": -0.28, "Ni2": -0.28, "Ni3": -1.11}, "mean_basin_volumes_Å3": {"Sr": 17.1, "Ni": 17.2, "Al": 10.3, "Ge": 19.8}}, "structure": {"cell": {"a": 4.154, "c": 10.017}, "sites": [["Sr", "2g", 0, 0.5, 0.246], ["Ni", "1a", 0, 0, 0], ["Ni", "1b", 0.5, 0.5, 0], ["Ni", "2g", 0, 0.5, 0.629], ["Al", "1c", 0.5, 0.5, 0.5], ["Ge", "1d", 0, 0, 0.5], ["Ge", "2g", 0, 0.5, 0.8808]], "relaxed_in": "r²SCAN", "starting_structure": "a calculated one from the Alexandria database"}, "ground_state": {"method": "r²SCAN", "program": "our DFT code", "energy_above_hull_meV_per_atom": 91, "magnetic_order": "none"}, "run_times": {"this_property": ["Our DFT code, r²SCAN single point with Bader charges (10 atoms, 576 k-points): 68 s on 4 vCPUs (Intel Xeon)."]}}